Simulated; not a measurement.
{"material": "amorphous SiO₂/largely crystalline HfO₂ with an oxide layer of 75% Zr and 25% Ga", "family": "dipole layers between amorphous silica and largely crystalline hafnia", "design": {"dopant": "Ga", "codopant": "Zr", "share": 75}, "added_cations_1e14_per_cm2": {"Ga": 1.81, "Zr": 5.44}, "method": "Learned potentials made this structure. NEP89 quenched the two films, and PET-MAD relaxed them, and then, with every mass set to 25 u, melted the middle of the stack at 5000 K, held it at 3200 K for 4.5 ps, cooled it to 1400 K in 9 ps and then to 100 K, and relaxed it. r²SCAN at 500 eV (PAW, Γ point, dipole correction) then relaxed it for up to 12 steps, towards 0.12 eV/Å. Atoms tagged 0 stayed where the potentials put them, and those tagged 2 moved as one body. The undoped stacks' and crystalline oxides' values were calculated beforehand in the DFT code, with the same PAW files. A threshold shift is the vacuum step of a blank, which is the same stack with a layer of HfO₂, less this stack's.", "check_against_measurements": "This method missed its check: for six elements, differences between mean shifts were 0.32 V off, where 0.25 was allowed and predicting no change gives 0.44. That supports a large change's direction, and not its size. The other quantities are unchecked. No measured shift was compared for Ga. No measured shift was compared for Zr.", "limits": "There is no silicon channel, gate metal or fixed charge, and the layer was put at the interface by hand. The potentials have no explicit long-range electrostatics. PET-MAD's energies favour large dipoles more than r²SCAN's do, so it probably exaggerates differences between layers. The slab's free faces can set its gap. The melt's height is fixed by an assumed volume for each oxide, which the added thickness mostly repeats.", "note": "This is one small glass. Its step scatters from glass to glass by 0.6 to 1.2 V, depending on the layer, so only the mean of many is a prediction. A state's shares are as the DFT code divides it among the atoms, and another division would give other shares.", "zero_of_the_shifts": "The blank only adds HfO₂ to HfO₂, which should shift nothing, yet its vacuum step lies 0.26 ± 0.05 V from that of the stack with no layer, for an unknown cause. So the zero of these shifts is unsure by about that much, and those from the blank were mostly more negative than the measured ones. This layer's mean shift is negative from the blank and positive from the stack with no layer, so the calculation doesn't show which way it moves a threshold.", "threshold_shift_of_all_cells_V": {"mean": -0.152, "standard_error": 0.068, "cells": 128, "mean_from_the_stack_with_no_layer": 0.113}, "r2SCAN": {"vacuum_step_hafnia_less_silica_eV": -1.28, "slab_gap_eV": 4.458, "highest_filled_state_shares": {"O": 0.95, "Si": 0.01, "Hf": 0.03, "Zr": 0.0, "Ga": 0.01}, "lowest_empty_state_shares": {"O": 0.38, "Si": 0.01, "Hf": 0.2, "Zr": 0.4, "Ga": 0.02}, "threshold_shift_V": 0.329, "largest_force_left_eV_per_angstrom": 0.045, "dopants": {"Ga": {"effective_coordination_number": 3.49, "oxygen_bond_angstrom": 1.82, "share_of_its_oxygens_on_Si": 0.71, "share_of_its_oxygens_on_Hf": 0.29}, "Zr": {"effective_coordination_number": 5.11, "oxygen_bond_angstrom": 2.072, "share_of_its_oxygens_on_Si": 0.27, "share_of_its_oxygens_on_Hf": 0.69}}, "Si_O_Si_bridges": 41, "oxygens_on_one_Si": 14, "O_O_bonds": 0}, "structure_from_the_learned_potentials": {"cell_angstrom": [10.5, 10.5, 29.0], "elements": "O O O O Si O O Si O O O Si O O Si O O Si O O O O O O O O O O Si O Si O Si O O Si O Si O O O O Si O Si O O Si O O Si Si Si O O Si O O O O O Si Si O Si Si O Si Si Si O O O O O O O O O O Hf Hf Hf Hf Hf O Hf O O Hf Hf O O O O O O O O Hf O O O Hf Hf O Hf O O Hf Hf O Hf O O Hf O O O O O O Hf O O Hf Hf Hf O O Hf Hf Hf O Hf O O O O O O O O O Zr O Zr Zr O Zr O Zr O O O O O Ga O O O O O Ga O O Zr", "tags": "01000010101100001000110010110110011101110110101010101000111111100011011021212121222121112212122222112212122111122221211112211211211122221111122111111111111111111111111", "positions_angstrom": [[1.927, 1.31, 7.678], [8.765, 5.056, 11.681], [3.949, 4.829, 5.906], [0.362, 1.265, 5.557], [1.901, 1.433, 6.045], [4.692, 8.739, 5.422], [6.876, 6.586, 12.467], [2.369, 4.428, 6.036], [2.197, 1.398, 11.93], [0.579, 6.617, 7.48], [1.023, 6.11, 11.876], [6.907, 6.598, 14.115], [9.398, 4.539, 7.257], [5.057, 4.369, 8.107], [8.849, 8.543, 6.102], [2.846, 0.21, 5.53], [9.536, 0.679, 12.211], [0.757, 1.27, 8.794], [10.086, 7.746, 5.381], [2.122, 8.178, 5.901], [0.347, 1.613, 14.497], [5.287, 1.424, 14.554], [7.41, 8.107, 5.469], [7.438, 3.297, 8.483], [5.528, 2.492, 10.004], [5.612, 6.641, 6.716], [4.743, 7.949, 9.603], [2.37, 6.761, 9.735], [5.364, 5.053, 6.676], [8.509, 2.561, 13.965], [5.732, 0.27, 13.517], [6.166, 9.104, 7.54], [8.04, 3.655, 7.006], [2.571, 3.944, 11.09], [0.186, 5.176, 9.585], [8.92, 8.02, 9.338], [9.86, 1.13, 7.989], [9.165, 0.251, 10.649], [5.695, 0.8, 11.986], [0.978, 2.529, 9.778], [2.357, 2.89, 5.483], [8.514, 9.337, 10.196], [7.491, 5.88, 11.134], [6.804, 4.389, 6.195], [1.57, 2.734, 11.281], [1.598, 4.3, 7.492], [2.841, 8.864, 11.176], [5.981, 8.136, 6.233], [7.817, 1.174, 10.371], [1.528, 5.65, 5.282], [6.177, 1.083, 10.458], [9.491, 1.085, 6.402], [6.094, 3.806, 9.262], [8.904, 10.156, 5.951], [3.611, 9.394, 7.728], [0.962, 7.053, 5.963], [5.46, 6.987, 14.706], [10.407, 7.714, 9.932], [7.914, 6.871, 9.887], [0.191, 0.214, 9.976], [6.415, 4.892, 10.417], [7.673, 9.289, 15.137], [3.535, 7.508, 10.604], [8.875, 8.168, 7.676], [4.966, 9.235, 8.619], [0.256, 5.11, 7.995], [3.942, 6.534, 11.83], [9.797, 1.875, 13.267], [3.306, 9.262, 6.129], [0.878, 6.484, 10.272], [5.421, 10.477, 9.542], [8.444, 2.309, 6.182], [2.579, 6.584, 23.656], [3.903, 2.896, 18.259], [2.575, 1.335, 23.659], [4.615, 8.145, 17.685], [6.077, 9.024, 23.715], [1.074, 3.207, 18.622], [4.324, 1.374, 21.705], [7.799, 5.401, 18.074], [9.578, 5.213, 22.185], [4.327, 2.627, 23.289], [0.828, 7.876, 23.287], [7.868, 3.505, 15.63], [7.826, 7.877, 23.286], [1.418, 9.67, 13.957], [0.926, 6.994, 19.69], [9.584, 0.167, 19.988], [7.826, 1.377, 21.704], [0.828, 2.626, 23.288], [0.693, 1.413, 19.535], [2.578, 9.024, 23.718], [7.195, 10.166, 13.826], [0.829, 4.098, 21.899], [0.823, 1.375, 21.703], [2.578, 3.776, 23.716], [9.576, 6.581, 23.657], [7.824, 6.626, 21.702], [7.834, 8.159, 17.928], [1.241, 3.544, 15.072], [6.076, 6.583, 23.657], [9.578, 3.772, 23.71], [2.608, 7.973, 19.594], [2.58, 10.463, 22.19], [9.468, 9.48, 17.923], [6.077, 1.334, 23.659], [6.077, 5.213, 22.186], [0.443, 0.5, 17.72], [9.575, 5.507, 20.042], [7.872, 6.843, 19.521], [4.446, 1.421, 19.601], [7.827, 9.35, 21.899], [6.077, 10.463, 22.189], [9.578, 9.021, 23.71], [6.078, 3.775, 23.714], [7.828, 1.572, 19.554], [4.325, 6.624, 21.7], [9.768, 8.06, 19.447], [6.107, 8.009, 19.782], [0.178, 5.457, 14.439], [6.124, 5.488, 20.045], [4.327, 4.097, 21.899], [4.327, 7.875, 23.287], [9.795, 3.8, 16.304], [7.815, 0.223, 18.105], [7.828, 2.627, 23.287], [6.208, 9.382, 18.229], [6.089, 4.198, 18.345], [4.327, 9.348, 21.9], [2.54, 5.406, 20.016], [2.598, 4.459, 18.211], [4.363, 6.968, 19.504], [9.579, 10.462, 22.187], [0.831, 9.349, 21.9], [2.578, 5.212, 22.186], [7.827, 4.099, 21.898], [6.293, 9.35, 16.059], [7.918, 2.963, 17.884], [6.06, 0.162, 20.055], [2.514, 4.174, 13.764], [5.89, 3.291, 16.424], [9.578, 1.33, 23.66], [0.826, 6.624, 21.702], [2.364, 2.094, 15.987], [4.346, 1.724, 16.286], [9.503, 2.7, 19.832], [2.732, 10.121, 12.637], [9.604, 4.157, 18.403], [0.525, 8.543, 16.717], [0.989, 6.68, 15.975], [0.715, 5.925, 17.975], [4.365, 8.362, 15.669], [4.424, 5.475, 18.097], [4.945, 0.567, 17.826], [7.961, 7.764, 14.607], [6.086, 2.733, 19.731], [2.105, 4.841, 16.323], [10.187, 5.115, 12.717], [4.507, 9.653, 13.623], [3.251, 10.215, 15.986], [0.205, 3.119, 12.396], [7.463, 5.181, 14.735], [2.571, 0.679, 19.961], [2.839, 5.219, 12.342], [8.971, 9.871, 15.875], [2.66, 7.353, 15.388], [1.292, 0.017, 15.797]]}, "structure_after_r2SCAN": {"cell_angstrom": [10.5, 10.5, 29.0], "elements": "O O O O Si O O Si O O O Si O O Si O O Si O O O O O O O O O O Si O Si O Si O O Si O Si O O O O Si O Si O O Si O O Si Si Si O O Si O O O O O Si Si O Si Si O Si Si Si O O O O O O O O O O Hf Hf Hf Hf Hf O Hf O O Hf Hf O O O O O O O O Hf O O O Hf Hf O Hf O O Hf Hf O Hf O O Hf O O O O O O Hf O O Hf Hf Hf O O Hf Hf Hf O Hf O O O O O O O O O Zr O Zr Zr O Zr O Zr O O O O O Ga O O O O O Ga O O Zr", "tags": "01000010101100001000110010110110011101110110101010101000111111100011011021212121222121112212122222112212122111122221211112211211211122221111122111111111111111111111111", "positions_angstrom": [[1.927, 1.31, 7.678], [8.783, 5.056, 11.616], [3.949, 4.829, 5.906], [0.362, 1.265, 5.557], [1.901, 1.433, 6.045], [4.692, 8.739, 5.422], [6.955, 6.702, 12.348], [2.369, 4.428, 6.036], [2.298, 1.504, 11.781], [0.579, 6.617, 7.48], [1.095, 6.196, 11.792], [7.064, 6.695, 13.984], [9.398, 4.539, 7.257], [5.057, 4.369, 8.107], [8.849, 8.543, 6.102], [2.846, 0.21, 5.53], [9.602, 0.744, 12.106], [0.757, 1.27, 8.794], [10.086, 7.746, 5.381], [2.122, 8.178, 5.901], [0.451, 1.682, 14.336], [5.492, 1.491, 14.377], [7.41, 8.107, 5.469], [7.438, 3.297, 8.483], [5.536, 2.52, 9.976], [5.612, 6.641, 6.716], [4.838, 7.929, 9.566], [2.433, 6.814, 9.644], [5.364, 5.053, 6.676], [8.594, 2.62, 13.804], [5.884, 0.298, 13.373], [6.166, 9.104, 7.54], [8.04, 3.655, 7.006], [2.586, 4.046, 10.897], [0.216, 5.221, 9.579], [8.959, 8.037, 9.316], [9.86, 1.13, 7.989], [9.196, 0.259, 10.586], [5.693, 0.814, 11.862], [0.905, 2.564, 9.733], [2.357, 2.89, 5.483], [8.54, 9.333, 10.194], [7.532, 5.904, 11.06], [6.804, 4.389, 6.195], [1.617, 2.827, 11.169], [1.598, 4.3, 7.492], [2.946, 8.943, 11.034], [5.981, 8.136, 6.233], [7.844, 1.172, 10.276], [1.528, 5.65, 5.282], [6.208, 1.107, 10.358], [9.491, 1.085, 6.402], [6.101, 3.831, 9.25], [8.904, 10.156, 5.951], [3.611, 9.394, 7.728], [0.962, 7.053, 5.963], [5.641, 7.051, 14.632], [10.462, 7.77, 9.879], [7.976, 6.857, 9.808], [0.236, 0.179, 9.933], [6.423, 4.927, 10.389], [7.854, 9.39, 14.91], [3.596, 7.541, 10.532], [8.875, 8.168, 7.676], [4.966, 9.235, 8.619], [0.256, 5.11, 7.995], [4.003, 6.594, 11.765], [9.89, 1.946, 13.13], [3.306, 9.262, 6.129], [0.943, 6.547, 10.192], [5.404, 10.521, 9.471], [8.444, 2.309, 6.182], [2.754, 6.796, 23.36], [4.051, 3.071, 18.0], [2.75, 1.547, 23.362], [4.765, 8.343, 17.452], [6.252, 9.236, 23.418], [1.254, 3.377, 18.348], [4.499, 1.586, 21.408], [7.96, 5.572, 17.79], [9.753, 5.425, 21.888], [4.502, 2.84, 22.992], [1.003, 8.088, 22.99], [7.995, 3.599, 15.438], [8.001, 8.089, 22.99], [1.584, 9.774, 13.726], [1.091, 7.175, 19.392], [9.75, 0.359, 19.701], [8.001, 1.589, 21.407], [1.002, 2.838, 22.991], [0.87, 1.595, 19.245], [2.753, 9.237, 23.422], [7.37, 10.208, 13.564], [1.004, 4.31, 21.602], [0.998, 1.588, 21.406], [2.752, 3.988, 23.42], [9.751, 6.793, 23.36], [7.999, 6.839, 21.405], [8.002, 8.332, 17.66], [1.333, 3.63, 14.904], [6.25, 6.796, 23.36], [9.752, 3.984, 23.413], [2.765, 8.159, 19.294], [2.754, 10.675, 21.893], [9.634, 9.652, 17.675], [6.252, 1.547, 23.362], [6.252, 5.425, 21.889], [0.599, 0.666, 17.456], [9.742, 5.696, 19.756], [8.036, 7.02, 19.234], [4.615, 1.606, 19.316], [8.002, 9.562, 21.602], [6.252, 10.676, 21.892], [9.753, 9.233, 23.413], [6.253, 3.987, 23.417], [7.993, 1.758, 19.266], [4.5, 6.837, 21.403], [9.931, 8.241, 19.186], [6.276, 8.195, 19.516], [0.29, 5.573, 14.272], [6.288, 5.68, 19.752], [4.502, 4.31, 21.603], [4.502, 8.087, 22.99], [9.951, 3.882, 16.071], [7.984, 0.405, 17.819], [8.002, 2.84, 22.991], [6.379, 9.562, 17.967], [6.24, 4.387, 18.075], [4.502, 9.56, 21.603], [2.702, 5.605, 19.727], [2.763, 4.641, 17.931], [4.523, 7.16, 19.218], [9.754, 10.675, 21.89], [1.006, 9.561, 21.604], [2.752, 5.425, 21.89], [8.002, 4.312, 21.601], [6.467, 9.489, 15.81], [8.065, 3.136, 17.625], [6.24, 0.358, 19.768], [2.62, 4.161, 13.569], [6.019, 3.444, 16.178], [9.752, 1.543, 23.363], [1.001, 6.836, 21.406], [2.492, 2.22, 15.779], [4.475, 1.878, 16.04], [9.675, 2.882, 19.549], [2.922, 10.241, 12.46], [9.778, 4.332, 18.137], [0.697, 8.698, 16.488], [1.146, 6.83, 15.704], [0.856, 6.075, 17.696], [4.514, 8.488, 15.437], [4.582, 5.658, 17.812], [5.106, 0.733, 17.558], [8.141, 7.85, 14.438], [6.248, 2.922, 19.451], [2.253, 4.992, 16.055], [10.239, 5.19, 12.584], [4.677, 9.67, 13.497], [3.404, 10.37, 15.742], [0.278, 3.2, 12.283], [7.653, 5.276, 14.534], [2.742, 0.861, 19.684], [2.91, 5.258, 12.201], [9.145, 10.01, 15.62], [2.818, 7.493, 15.102], [1.443, 0.121, 15.571]]}, "run_times": ["melt and quench of 2 cells with the learned potential PET-MAD, 64 runs (167 atoms): 3,161 to 8,061 s each on 4 vCPUs (AMD EPYC).", "r²SCAN relaxation, 128 runs (167 atoms): 102 to 1,540 s each on 16 vCPUs (AMD EPYC, Intel Xeon).", "HSE06 single point, 4 runs (167 atoms): 429 to 644 s each on 16 vCPUs (AMD EPYC)."]}